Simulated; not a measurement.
{"material": "amorphous SiO₂/largely crystalline HfO₂ with an oxide layer of 50% Hg and 50% Mo", "family": "dipole layers between amorphous silica and largely crystalline hafnia", "design": {"dopant": "Mo", "codopant": "Hg", "share": 50}, "added_cations_1e14_per_cm2": {"Hg": 3.63, "Mo": 3.63}, "method": "Learned potentials made this structure. NEP89 quenched the two films, and PET-MAD relaxed them, and then, with every mass set to 25 u, melted the middle of the stack at 5000 K, held it at 3200 K for 4.5 ps, cooled it to 1400 K in 9 ps and then to 100 K, and relaxed it. r²SCAN at 500 eV (PAW, Γ point, dipole correction) then relaxed it for up to 12 steps, towards 0.12 eV/Å. Atoms tagged 0 stayed where the potentials put them, and those tagged 2 moved as one body. The undoped stacks' and crystalline oxides' values were calculated beforehand in the DFT code, with the same PAW files. A threshold shift is the vacuum step of a blank, which is the same stack with a layer of HfO₂, less this stack's.", "check_against_measurements": "This method missed its check: for six elements, differences between mean shifts were 0.32 V off, where 0.25 was allowed and predicting no change gives 0.44. That supports a large change's direction, and not its size. The other quantities are unchecked. No measured shift was compared for Hg. No measured shift was compared for Mo.", "limits": "There is no silicon channel, gate metal or fixed charge, and the layer was put at the interface by hand. The potentials have no explicit long-range electrostatics. PET-MAD's energies favour large dipoles more than r²SCAN's do, so it probably exaggerates differences between layers. The slab's free faces can set its gap. The melt's height is fixed by an assumed volume for each oxide, which the added thickness mostly repeats.", "note": "This is one small glass. Its step scatters from glass to glass by 0.6 to 1.2 V, depending on the layer, so only the mean of many is a prediction. A state's shares are as the DFT code divides it among the atoms, and another division would give other shares.", "zero_of_the_shifts": "The blank only adds HfO₂ to HfO₂, which should shift nothing, yet its vacuum step lies 0.26 ± 0.05 V from that of the stack with no layer, for an unknown cause. So the zero of these shifts is unsure by about that much, and those from the blank were mostly more negative than the measured ones.", "threshold_shift_of_all_cells_V": {"mean": -0.669, "standard_error": 0.073, "cells": 98, "mean_from_the_stack_with_no_layer": -0.416}, "r2SCAN": {"vacuum_step_hafnia_less_silica_eV": -0.038, "slab_gap_eV": 1.622, "highest_filled_state_shares": {"O": 0.94, "Si": 0.0, "Hf": 0.05, "Hg": 0.0, "Mo": 0.0}, "lowest_empty_state_shares": {"O": 0.41, "Si": 0.02, "Hf": 0.01, "Hg": 0.24, "Mo": 0.32}, "threshold_shift_V": -0.509, "largest_force_left_eV_per_angstrom": 2.276, "dopants": {"Hg": {"effective_coordination_number": 2.27, "oxygen_bond_angstrom": 2.02, "share_of_its_oxygens_on_Si": 0.67, "share_of_its_oxygens_on_Hf": 0.0}, "Mo": {"effective_coordination_number": 3.96, "oxygen_bond_angstrom": 1.782, "share_of_its_oxygens_on_Si": 0.12, "share_of_its_oxygens_on_Hf": 0.62}}, "Si_O_Si_bridges": 43, "oxygens_on_one_Si": 10, "O_O_bonds": 0}, "structure_from_the_learned_potentials": {"cell_angstrom": [10.5, 10.5, 30.0], "elements": "O O Si Si O O O O O Si O O O Si Si Si O O Si O Si O O Si O Si O Si O O O O O O O Si Si O Si O Si Si Si O O O Si Si O Si O O O O Si O O Si O O O O O O Si O O O O O Si O Hf O O O O Hf Hf Hf O O O O O Hf O Hf O Hf O O O O Hf Hf O O Hf O O O Hf Hf Hf O O O O Hf O O Hf O O Hf Hf O O O O O O O O Hf O Hf O O O O Hf O O O Hf Hf O Hf O O Hf O Hg Hg O O O Mo O O O O O O O Mo Hg O Hg O O O O Mo Mo O", "tags": "010111000101001111101011001110110110000000100001010000011011101101010011221212221111212121112222121211121222112221121122122111121112122122211212111111111111111111111111", "positions_angstrom": [[4.548, 9.423, 6.3], [9.797, 3.377, 9.449], [1.286, 8.733, 8.909], [0.592, 2.423, 9.823], [8.608, 0.081, 17.63], [3.426, 0.827, 10.61], [8.358, 1.677, 8.47], [8.595, 7.397, 7.764], [8.01, 4.345, 7.575], [4.635, 6.221, 10.287], [7.079, 8.586, 5.81], [0.031, 0.794, 16.211], [4.397, 6.359, 8.687], [4.321, 5.8, 7.19], [5.955, 7.892, 12.312], [0.697, 10.281, 11.576], [8.89, 8.875, 9.79], [7.711, 4.22, 12.287], [2.965, 3.989, 11.03], [0.946, 1.65, 8.452], [9.34, 7.417, 9.206], [2.76, 8.645, 8.222], [5.894, 1.375, 9.677], [3.706, 3.862, 13.75], [8.089, 6.135, 5.584], [7.242, 4.876, 6.231], [7.764, 0.448, 11.058], [4.343, 1.839, 9.771], [5.154, 8.942, 13.242], [6.336, 0.711, 5.328], [4.994, 7.658, 10.961], [3.247, 5.588, 10.91], [6.229, 2.314, 7.368], [6.274, 6.466, 12.997], [5.865, 5.274, 10.751], [0.662, 1.818, 6.842], [0.393, 9.435, 6.234], [3.767, 2.085, 8.302], [6.037, 2.273, 5.77], [2.039, 2.406, 6.266], [8.977, 3.139, 8.039], [6.831, 1.205, 8.368], [1.401, 9.013, 14.255], [0.237, 0.528, 5.935], [6.647, 10.227, 7.747], [4.456, 2.57, 5.629], [3.451, 2.866, 6.885], [8.417, 9.505, 11.208], [1.895, 8.942, 5.793], [1.629, 6.009, 14.204], [9.952, 2.892, 6.756], [6.951, 3.549, 5.258], [3.434, 4.455, 7.167], [9.718, 8.455, 5.641], [8.378, 7.651, 6.176], [4.298, 3.289, 10.456], [0.449, 1.321, 11.028], [3.227, 8.516, 6.648], [9.796, 9.632, 12.057], [1.745, 7.525, 13.669], [1.545, 10.075, 12.963], [3.613, 6.975, 6.32], [5.179, 4.096, 13.106], [2.715, 3.445, 12.517], [6.135, 9.835, 6.25], [8.858, 6.23, 10.169], [0.512, 7.299, 9.086], [7.407, 8.475, 11.906], [0.296, 9.447, 7.848], [5.799, 5.492, 6.624], [6.285, 4.986, 12.32], [1.373, 9.448, 10.354], [1.484, 0.267, 23.212], [5.319, 9.022, 22.733], [6.693, 6.727, 17.04], [0.115, 0.271, 24.684], [2.784, 3.927, 17.163], [9.321, 2.017, 24.312], [1.483, 7.267, 23.21], [9.321, 9.016, 24.315], [8.084, 2.157, 15.864], [8.222, 4.366, 17.535], [6.371, 9.024, 19.034], [6.349, 5.402, 19.145], [5.364, 7.27, 24.691], [7.578, 7.248, 18.945], [8.176, 0.267, 24.74], [5.038, 5.529, 20.659], [2.596, 2.017, 22.928], [0.077, 5.412, 20.651], [3.986, 0.2, 20.575], [2.724, 0.822, 17.01], [0.116, 7.27, 24.685], [8.175, 3.768, 24.739], [4.068, 9.016, 24.316], [6.732, 7.268, 23.217], [0.855, 7.293, 21.013], [0.068, 5.523, 22.727], [7.813, 3.881, 19.56], [7.844, 2.018, 22.928], [0.828, 9.5, 18.65], [6.81, 2.001, 19.306], [4.161, 2.206, 16.729], [1.483, 3.768, 23.211], [5.026, 8.884, 20.566], [8.175, 7.266, 24.741], [5.364, 0.269, 24.689], [7.844, 5.518, 22.928], [7.399, 4.972, 14.961], [5.123, 2.083, 20.532], [7.846, 9.017, 22.928], [5.364, 3.769, 24.691], [4.068, 5.517, 24.317], [9.044, 7.733, 17.567], [8.815, 5.867, 19.807], [4.069, 2.016, 24.318], [7.694, 0.08, 19.575], [0.084, 3.403, 16.521], [0.069, 9.022, 22.728], [5.318, 5.522, 22.733], [1.266, 3.825, 21.149], [0.115, 3.769, 24.683], [2.923, 3.768, 24.739], [0.842, 5.281, 18.669], [8.737, 8.708, 19.947], [0.109, 2.118, 20.551], [6.539, 3.774, 21.16], [6.733, 0.266, 23.217], [6.467, 0.186, 21.149], [9.307, 3.692, 20.869], [1.334, 2.054, 19.035], [2.924, 0.267, 24.739], [10.091, 9.238, 17.052], [0.068, 2.022, 22.726], [2.597, 9.018, 22.925], [1.336, 0.271, 21.031], [9.32, 5.517, 24.313], [6.732, 3.768, 23.217], [5.317, 2.023, 22.733], [2.571, 0.534, 19.045], [1.185, 5.951, 15.828], [2.923, 7.267, 24.738], [0.062, 9.163, 20.559], [2.596, 5.518, 22.926], [7.839, 2.281, 11.808], [4.247, 10.212, 12.028], [5.477, 3.84, 16.75], [0.5, 5.206, 13.374], [1.677, 3.554, 10.176], [3.982, 9.574, 16.514], [3.968, 7.211, 20.431], [3.075, 5.285, 14.246], [9.279, 2.403, 18.735], [9.336, 0.488, 20.638], [3.692, 2.705, 14.823], [4.17, 1.894, 18.743], [3.7, 9.282, 18.28], [1.212, 4.613, 17.096], [10.151, 2.642, 13.67], [0.051, 8.884, 15.114], [9.9, 5.769, 11.799], [6.492, 7.289, 21.072], [4.088, 3.808, 20.6], [5.161, 0.428, 16.237], [2.573, 9.44, 15.271], [9.312, 1.797, 16.975], [6.854, 5.017, 16.565], [4.753, 8.151, 16.045]]}, "structure_after_r2SCAN": {"cell_angstrom": [10.5, 10.5, 30.0], "elements": "O O Si Si O O O O O Si O O O Si Si Si O O Si O Si O O Si O Si O Si O O O O O O O Si Si O Si O Si Si Si O O O Si Si O Si O O O O Si O O Si O O O O O O Si O O O O O Si O Hf O O O O Hf Hf Hf O O O O O Hf O Hf O Hf O O O O Hf Hf O O Hf O O O Hf Hf Hf O O O O Hf O O Hf O O Hf Hf O O O O O O O O Hf O Hf O O O O Hf O O O Hf Hf O Hf O O Hf O Hg Hg O O O Mo O O O O O O O Mo Hg O Hg O O O O Mo Mo O", "tags": "010111000101001111101011001110110110000000100001010000011011101101010011221212221111212121112222121211121222112221121122122111121112122122211212111111111111111111111111", "positions_angstrom": [[4.548, 9.423, 6.3], [9.802, 3.415, 9.425], [1.286, 8.733, 8.909], [0.591, 2.467, 9.802], [8.924, 0.798, 17.576], [3.467, 0.721, 10.548], [8.358, 1.677, 8.47], [8.595, 7.397, 7.764], [8.01, 4.345, 7.575], [4.73, 6.176, 10.259], [7.079, 8.586, 5.81], [0.65, 1.507, 16.61], [4.397, 6.359, 8.687], [4.321, 5.8, 7.19], [6.119, 7.816, 12.283], [0.779, 10.393, 11.571], [8.942, 8.896, 9.827], [7.752, 4.109, 12.394], [2.955, 4.017, 11.072], [0.946, 1.65, 8.452], [9.349, 7.455, 9.186], [2.76, 8.645, 8.222], [5.917, 1.405, 9.688], [3.704, 4.186, 13.762], [8.089, 6.135, 5.584], [7.242, 4.876, 6.231], [7.715, 0.338, 11.198], [4.34, 1.81, 9.772], [5.295, 8.873, 13.162], [6.336, 0.711, 5.328], [5.22, 7.592, 10.892], [3.329, 5.596, 10.896], [6.229, 2.314, 7.368], [6.35, 6.37, 12.962], [5.935, 5.157, 10.695], [0.662, 1.818, 6.842], [0.393, 9.435, 6.234], [3.767, 2.085, 8.302], [6.037, 2.273, 5.77], [2.039, 2.406, 6.266], [8.977, 3.139, 8.039], [6.831, 1.205, 8.368], [1.874, 9.612, 14.333], [0.237, 0.528, 5.935], [6.647, 10.227, 7.747], [4.456, 2.57, 5.629], [3.451, 2.866, 6.885], [8.522, 9.467, 11.291], [1.895, 8.942, 5.793], [1.923, 6.57, 14.24], [9.952, 2.892, 6.756], [6.951, 3.549, 5.258], [3.434, 4.455, 7.167], [9.718, 8.455, 5.641], [8.378, 7.651, 6.176], [4.245, 3.208, 10.554], [0.389, 1.396, 11.011], [3.227, 8.516, 6.648], [9.917, 9.676, 12.096], [2.012, 8.073, 13.726], [1.696, 10.467, 12.914], [3.613, 6.975, 6.32], [5.177, 4.082, 13.057], [2.637, 3.679, 12.612], [6.135, 9.835, 6.25], [8.889, 6.249, 10.162], [0.512, 7.299, 9.086], [7.631, 8.331, 11.987], [0.296, 9.447, 7.848], [5.799, 5.492, 6.624], [6.325, 4.908, 12.278], [1.368, 9.478, 10.348], [1.948, 0.974, 23.316], [5.782, 9.728, 22.837], [7.05, 7.292, 17.077], [0.579, 0.977, 24.789], [3.348, 4.734, 17.407], [9.784, 2.723, 24.416], [1.947, 7.974, 23.315], [9.784, 9.722, 24.419], [8.926, 2.906, 15.472], [8.496, 4.84, 17.504], [6.815, 9.71, 19.124], [6.8, 6.102, 19.238], [5.828, 7.976, 24.795], [8.001, 7.934, 19.051], [8.639, 0.973, 24.844], [5.497, 6.225, 20.777], [3.059, 2.724, 23.032], [0.513, 6.108, 20.777], [4.46, 0.845, 20.566], [3.191, 1.471, 17.011], [0.58, 7.976, 24.789], [8.639, 4.474, 24.843], [4.532, 9.722, 24.42], [7.196, 7.974, 23.321], [1.275, 7.998, 21.098], [0.532, 6.229, 22.832], [8.246, 4.596, 19.664], [8.307, 2.724, 23.033], [1.273, 10.149, 18.755], [7.282, 2.702, 19.363], [4.54, 2.917, 16.817], [1.947, 4.474, 23.315], [5.523, 9.564, 20.724], [8.639, 7.973, 24.846], [5.828, 0.975, 24.794], [8.308, 6.225, 23.032], [8.1, 5.818, 14.934], [5.562, 2.811, 20.622], [8.31, 9.723, 23.033], [5.828, 4.475, 24.795], [4.531, 6.223, 24.421], [9.426, 8.344, 17.567], [9.275, 6.537, 19.814], [4.532, 2.722, 24.422], [8.114, 0.78, 19.676], [0.602, 4.086, 16.664], [0.533, 9.728, 22.832], [5.781, 6.228, 22.838], [1.724, 4.547, 21.22], [0.579, 4.475, 24.787], [3.387, 4.474, 24.843], [1.279, 6.067, 18.744], [9.223, 9.422, 19.924], [0.644, 2.809, 20.667], [7.026, 4.466, 21.245], [7.197, 0.973, 23.322], [6.937, 0.88, 21.234], [9.783, 4.356, 20.888], [1.86, 2.717, 19.126], [3.387, 0.973, 24.844], [10.482, 9.866, 17.236], [0.532, 2.728, 22.83], [3.061, 9.724, 23.029], [1.798, 0.953, 21.11], [9.784, 6.223, 24.417], [7.196, 4.474, 23.321], [5.781, 2.729, 22.837], [3.037, 1.151, 19.077], [1.59, 6.494, 15.834], [3.386, 7.973, 24.842], [0.505, 9.866, 20.704], [3.059, 6.224, 23.031], [7.798, 2.2, 11.816], [4.396, 10.134, 11.931], [5.908, 4.547, 16.398], [0.614, 5.839, 13.476], [1.675, 3.589, 10.196], [4.53, 10.335, 16.422], [4.446, 7.921, 20.518], [3.29, 5.77, 13.974], [9.809, 3.068, 18.728], [9.791, 1.211, 20.662], [3.584, 3.329, 15.062], [4.624, 2.581, 18.785], [4.149, 9.913, 18.112], [1.731, 5.291, 17.258], [9.756, 4.468, 14.571], [0.649, 9.594, 15.354], [9.989, 6.095, 11.778], [6.984, 7.976, 21.142], [4.555, 4.5, 20.658], [5.65, 1.281, 16.238], [3.22, 10.089, 15.015], [9.758, 2.406, 17.063], [7.298, 5.68, 16.489], [5.515, 9.053, 15.933]]}, "run_times": ["melt and quench of 2 cells with the learned potential PET-MAD, 64 runs (168 atoms): 3,523 to 6,731 s each on 4 vCPUs (AMD EPYC, Intel Xeon).", "r²SCAN relaxation, 121 runs (168 atoms): 166 to 1,417 s each on 16 vCPUs (AMD EPYC, Intel Xeon).", "HSE06 single point, 3 runs (168 atoms): 482 to 1,076 s each on 16 vCPUs (AMD EPYC, Intel Xeon)."]}